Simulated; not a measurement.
{"formula": "Ca2In3Ga", "space_group": "P3m1", "property": "Bader charges", "method": {"name": "r²SCAN, with Bader's analysis of the density", "program": "our DFT code", "known_error": "In our tests on over 100 crystals, our DFT code's and VASP's mean charges of an element differed by 0.01 e in the median, and by about 0.3 e at most, in perchlorates, where our DFT code's match a calculation with all the electrons."}, "notes": ["Sites are numbered by element in the order of the structure's list, and are given only where an element's atoms differ by 0.05 e or more.", "A Bader charge is not an oxidation state: in a salt it's usually smaller, and in an alloy it also counts how the atoms share the space.", "Our own script averages the atoms' charges, and gives any maximum of the density on a bond between two like atoms of a non-metal or metalloid to those atoms.", "Electrons between the atoms, as in an electride, count as an atom's unless the density has a maximum there."], "values": {"mean_charges_e": {"Ca": 1.34, "In": -0.64, "Ga": -0.75}, "charges_of_unlike_sites_e": {"In1": -0.61, "In2": -0.7, "In3": -0.62}, "mean_basin_volumes_Å3": {"Ca": 15.2, "In": 31.7, "Ga": 28.0}}, "structure": {"cell": {"a": 4.801, "c": 7.687}, "sites": [["Ca", "1a", 0, 0, 0], ["Ca", "1a", 0, 0, 0.4888], ["In", "1b", "1/3", "2/3", 0.2097], ["In", "1b", "1/3", "2/3", 0.7975], ["In", "1c", "2/3", "1/3", 0.6937], ["Ga", "1c", "2/3", "1/3", 0.3048]], "relaxed_in": "r²SCAN", "starting_structure": "a calculated one from the Open Quantum Materials Database"}, "ground_state": {"method": "r²SCAN", "program": "our DFT code", "energy_above_hull_meV_per_atom": 21, "magnetic_order": "none"}, "run_times": {"this_property": ["Our DFT code, r²SCAN single point with Bader charges (6 atoms, 700 k-points): 21 s on 4 vCPUs (AMD EPYC)."]}}